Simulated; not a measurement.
{"formula": "Ti2CrIn", "space_group": "P4/mmm", "property": "Bader charges", "method": {"name": "r²SCAN, with Bader's analysis of the density", "program": "our DFT code", "known_error": "In our tests on over 100 crystals, our DFT code's and VASP's mean charges of an element differed by 0.01 e in the median, and by about 0.3 e at most, in perchlorates, where our DFT code's match a calculation with all the electrons."}, "notes": ["A Bader charge is not an oxidation state: in a salt it's usually smaller, and in an alloy it also counts how the atoms share the space.", "Our own script averages the atoms' charges, and gives any maximum of the density on a bond between two like atoms of a non-metal or metalloid to those atoms.", "Electrons between the atoms, as in an electride, count as an atom's unless the density has a maximum there.", "The remaining notes are on the crystal's structure and ground state.", "r²SCAN puts the magnetic metals Cr, Fe and Co too low in energy beside many of their compounds, so one that has been made can seem unstable, most of all where that element is among its competing phases.", "r²SCAN can give a metal moments that are too large, or that the real one lacks, and can choose the wrong order."], "values": {"mean_charges_e": {"Ti": 0.93, "Cr": -0.95, "In": -0.91}, "mean_basin_volumes_Å3": {"Ti": 12.1, "Cr": 17.7, "In": 24.1}}, "structure": {"cell": {"a": 3.188, "c": 6.493}, "sites": [["Ti", "2g", 0, 0, 0.2097], ["Cr", "1c", 0.5, 0.5, 0], ["In", "1d", 0.5, 0.5, 0.5]], "relaxed_in": "r²SCAN", "starting_structure": "a calculated one from the Alexandria database"}, "ground_state": {"method": "r²SCAN", "program": "our DFT code", "energy_above_hull_meV_per_atom": 35, "magnetic_order": "antiferromagnetic"}, "run_times": {"this_property": ["Our DFT code, r²SCAN single point with Bader charges (8 atoms, 1,734 k-points, spin-polarised): 31 s on 16 vCPUs (AMD EPYC)."]}}